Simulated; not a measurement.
{"formula": "HfNbMn", "space_group": "Imma", "property": "magnetocrystalline anisotropy and orbital moments", "method": {"name": "r²SCAN with spin–orbit coupling, in the projected form, by second variation, summed by tetrahedra, without the spins' canting", "program": "dft", "known_error": "On 20 ferromagnetic metals in our tests, given their measured structures and orders, it had the measured easy direction for 16 and the anisotropy constant within a factor of two for 10, but another order can reverse its sign. r²SCAN has no unique form for spins that can tilt. On 60 random magnets with small cells, in the DFT code but with smearing, older PAW data and coarser k-meshes, the spin–orbit part in its multicollinear form, which we trust less, differed from the projected form's by a median of 21%, and had the other sign for 6."}, "notes": ["With so heavy an element, second variation can be a third off a self-consistent result.", "The anisotropy is for 0 K, and includes the dipolar energy. We haven't tested the orbital moments against measurements.", "The remaining notes are on the crystal's structure and ground state.", "r²SCAN can give a metal moments that are too large, or that the real one lacks, and can choose the wrong order."], "structure": {"cell": {"a": 5.249, "b": 5.33, "c": 7.629}, "sites": [["Hf", "4e", 0, 0.25, 0.6236], ["Nb", "4a", 0, 0, 0], ["Mn", "4c", 0.25, 0.25, 0.25]], "relaxed_in": "r²SCAN", "starting_structure": "a calculated one from the Alexandria database"}, "values": {"anisotropy_constant_MJ_per_m3": 1.39, "anisotropy_energy_meV_per_magnetic_atom": 0.46, "easy_axis": "b", "hard_axis": "a", "direction_is_clear_of_the_k_point_error": true, "orbital_moments_μB": {"spins along b": {"Mn": -0.015}, "spins along c": {"Mn": -0.016}}}, "ground_state": {"method": "r²SCAN", "program": "dft", "energy_above_hull_meV_per_atom": 50, "magnetic_order": "antiferromagnetic"}, "notes_on_the_results": {"notes": ["In the calculated order, spins are opposed in all of the Mn–Mn pairs at 2.62 Å. The real crystal's pattern can be another.", "Spin–orbit coupling is added to the collinear state by second variation. In r²SCAN the spin moments within atomic spheres are Mn ±2.99 μB.", "The easiest direction is b. Spins along c cost 0.46 meV per magnetic atom more, and along a, the hardest, 1.63. The barrier between the first two is K = 1.39 MJ/m³, to within about 0.06 from the k-points and how they are summed.", "In meV per magnetic atom, the energy along c less that along b is made of +0.42 from spin–orbit coupling in second variation with smearing, +0.04 from removing the smearing and +0.00 from the dipolar fields between the atoms (without a sample's shape). Half the change in each element's spin–orbit energy is Hf +0.40, Nb −0.18, Mn +0.16. That splits what two elements cause together equally between them, and would add up to the first part if second order were exact.", "Orbital moments are means over a site's atoms, projected on orthogonalised (Löwdin) atomic orbitals, in second variation, and positive where parallel to the atom's spin.", "The dipolar part is summed over the spin density of the run without spin–orbit coupling. It leaves out each atom's field on itself, taking an atom to be all the points that lie nearest to it.", "In its projected form, r²SCAN sees the spin density only along the direction that is being tested, so a tilt of the spins away from that direction has no exchange field. Symmetry lets the spins cant when they lie along some of these directions. The projected form leaves out the energy of that canting, which can exceed the whole anisotropy, and reverse its sign.", "The finest k-mesh has 1,960 points. The directions' energies are summed on it by tetrahedra, which have no smearing but converge more slowly with the k-mesh. The density, the spin and orbital moments and the elements' shares have a Gaussian smearing of 0.1 eV. The PAW data and the cutoff, of 528 eV, are the defaults of the DFT code."]}, "run_times": {"this_property": ["r²SCAN single point (12 atoms, 245 k-points, spin-polarised): 44 s on 8 vCPUs (Intel Xeon).", "NumPy and SciPy, dipolar sum over the spin density: 5 s on 8 vCPUs (Intel Xeon).", "r²SCAN single point with force-theorem magnetic anisotropy, continued from the converged state (12 atoms, 245 k-points, 1,960-point k-mesh for the non-self-consistent bands, spin-polarised): 11 min on 8 vCPUs (Intel Xeon).", "Together these used 91 vCPU-minutes."]}}